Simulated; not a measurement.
{"formula": "Sr2BiIrO6", "space_group": "P2_1/c", "property": "band gap", "method": {"name": "HSE06, without phonons or spin–orbit coupling", "program": "dft", "known_error": "In our one test on a magnet of a 4d or 5d metal HSE06's gap was about 2 eV wider than the measured one, and in 44 magnetic insulators of 3d metals it missed by 0.7 eV on average."}, "notes": ["Spin–orbit coupling, which is left out, may narrow or close this gap.", "In our tests on 266 insulators with bismuth, it took 0.45 eV off the gap in the median, and up to 1.7.", "HSE06 with spin–orbit coupling isn't set up here for magnets.", "An atomic sphere holds only a third to three quarters of a 4d or 5d ion's spin.", "Coordinates of k are in the reciprocal axes of the conventional cell.", "The remaining notes are on the crystal's structure and ground state.", "Without a U, r²SCAN can turn an insulating oxide or halide with moments into a metal.", "The magnetic orders were compared without spin–orbit coupling, which is strong on Ir, and can change which is lowest.", "r²SCAN can give a metal moments that are too large, or that the real one lacks, and can choose the wrong order."], "caution": "Some of these results are doubtful; see the notes after them.", "values": {"band_gap_eV": 0.76, "gap_type": "indirect", "valence_top_at": "zone-boundary point k = (0.5, 0.5, −0.5)", "conduction_bottom_at": "zone-boundary point k = (0, 0.5, 0.5)", "least_direct_gap_eV": 1.03, "least_direct_gap_at": "zone-boundary point k = (0, 0.5, 0.5)", "band_gap_with_spin_orbit_eV": null, "sizes_of_the_largest_moments_within_atomic_spheres_μB": {"Ir": 0.91, "O": 0.14}}, "structure": {"cell": {"a": 5.813, "b": 5.984, "c": 10.007, "beta": 124.82}, "sites": [["Sr", "4e", 0.2664, 0.049, 0.7507], ["Bi", "2a", 0, 0, 0], ["Ir", "2d", 0.5, 0, 0.5], ["O", "4e", 0.1802, 0.0317, 0.2744], ["O", "4e", 0.2718, 0.6913, 0.0459], ["O", "4e", 0.3683, 0.2262, 0.0547]], "relaxed_in": "r²SCAN", "starting_structure": "a calculated one from the Alexandria database"}, "ground_state": {"method": "r²SCAN", "program": "dft", "energy_above_hull_meV_per_atom": 42, "band_gap_eV": 0.0, "band_gap_with_spin_orbit_eV": 0.0, "magnetic_order": "antiferromagnetic"}, "notes_on_the_results": {"notes": ["HSE06 can hold up moments and open a false gap in a compound of a 4d or 5d metal that is really a metal, as many ruthenates and molybdates are.", "The structure was relaxed as a metal's, since r²SCAN leaves it no gap."]}, "run_times": {"this_property": ["HSE06 single point with band energies, 4 runs (20 atoms, 60 k-points, spin-polarised): from 1.8 min (bands at 6 k-points) to 2.5 min (bands at 10 k-points) on 16 vCPUs (AMD EPYC), summing to 8.9 min.", "HSE06 single point with band energies (20 atoms, 60 k-points, bands at 12 k-points, spin-polarised): 1.7 min on 32 vCPUs (AMD EPYC).", "PBEsol+U single point, 5 runs (20 atoms, 8 k-points, spin-polarised): 9 to 21 s each on 4 vCPUs, summing to 73 s.", "PBEsol+U search for the lowest filling of the orbitals (20 atoms, 8 k-points, spin-polarised, light settings): 2.2 min on 4 vCPUs (AMD EPYC).", "Together these used 3.5 vCPU-hours."]}}